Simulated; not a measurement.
{"material": "amorphous SiO₂/largely crystalline HfO₂ with an oxide layer of 75% Rb and 25% Y", "family": "dipole layers between amorphous silica and largely crystalline hafnia", "design": {"dopant": "Rb", "codopant": "Y", "share": 25}, "added_cations_1e14_per_cm2": {"Rb": 5.44, "Y": 1.81}, "method": "Learned potentials made this structure. NEP89 quenched the two films, and PET-MAD relaxed them, and then, with every mass set to 25 u, melted the middle of the stack at 5000 K, held it at 3200 K for 4.5 ps, cooled it to 1400 K in 9 ps and then to 100 K, and relaxed it. r²SCAN at 500 eV (PAW, Γ point, dipole correction) then relaxed it for up to 12 steps, towards 0.12 eV/Å. Atoms tagged 0 stayed where the potentials put them, and those tagged 2 moved as one body. The undoped stacks' and crystalline oxides' values were calculated beforehand in the DFT code, with the same PAW files. A threshold shift is the vacuum step of a blank, which is the same stack with a layer of HfO₂, less this stack's.", "check_against_measurements": "This method missed its check: for six elements, differences between mean shifts were 0.32 V off, where 0.25 was allowed and predicting no change gives 0.44. That supports a large change's direction, and not its size. The other quantities are unchecked. No measured shift was compared for Rb. Measured with Y alone, in other stacks: −0.14 V for 0.1 nm of its oxide, and −0.22 V for 0.7 nm (Zheng et al., IEEE Transactions on Electron Devices, 2022).", "limits": "There is no silicon channel, gate metal or fixed charge, and the layer was put at the interface by hand. The potentials have no explicit long-range electrostatics. PET-MAD's energies favour large dipoles more than r²SCAN's do, so it probably exaggerates differences between layers. The slab's free faces can set its gap. The melt's height is fixed by an assumed volume for each oxide, which the added thickness mostly repeats.", "note": "This is one small glass. Its step scatters from glass to glass by 0.6 to 1.2 V, depending on the layer, so only the mean of many is a prediction. A state's shares are as the DFT code divides it among the atoms, and another division would give other shares.", "zero_of_the_shifts": "The blank only adds HfO₂ to HfO₂, which should shift nothing, yet its vacuum step lies 0.26 ± 0.05 V from that of the stack with no layer, for an unknown cause. So the zero of these shifts is unsure by about that much, and those from the blank were mostly more negative than the measured ones.", "threshold_shift_of_all_cells_V": {"mean": -1.668, "standard_error": 0.107, "cells": 122, "mean_from_the_stack_with_no_layer": -1.406}, "r2SCAN": {"vacuum_step_hafnia_less_silica_eV": 0.349, "slab_gap_eV": 3.606, "highest_filled_state_shares": {"O": 0.93, "Si": 0.0, "Hf": 0.04, "Rb": 0.02, "Y": 0.01}, "lowest_empty_state_shares": {"O": 0.69, "Si": 0.22, "Hf": 0.01, "Rb": 0.08, "Y": 0.01}, "threshold_shift_V": -1.097, "largest_force_left_eV_per_angstrom": 0.065, "dopants": {"Rb": {"effective_coordination_number": 5.16, "oxygen_bond_angstrom": 2.877, "share_of_its_oxygens_on_Si": 0.56, "share_of_its_oxygens_on_Hf": 0.52}, "Y": {"effective_coordination_number": 5.52, "oxygen_bond_angstrom": 2.257, "share_of_its_oxygens_on_Si": 0.38, "share_of_its_oxygens_on_Hf": 0.62}}, "Si_O_Si_bridges": 45, "oxygens_on_one_Si": 6, "O_O_bonds": 0}, "structure_from_the_learned_potentials": {"cell_angstrom": [10.5, 10.5, 29.0], "elements": "O Si Si O Si Si O O O O O O O O Si Si O Si O O Si O Si O O O O O O O O O Si Si Si Si O Si O O O O O O O O O Si Si Si O O Si O Si Si Si O O Si O Si O O O O O O O O Si O O O O Hf O Hf Hf O O Hf O O Hf O O O O O O O O O Hf O O O O Hf Hf O Hf Hf Hf O O Hf O Hf O O Hf Hf Hf O Hf O Hf Hf O Hf O O O O O O O O O O O O Hf O O Hf O O Hf Hf O O O O O Rb Rb O O Rb Y Rb Rb O Rb Y", "tags": "00111101010010011110101010000111100000111001111110000100010111100000100121211221211121122222111212121221122221222221121211111112212111122221121211111111111111", "positions_angstrom": [[3.792, 8.636, 7.622], [7.759, 6.128, 5.889], [9.755, 1.125, 9.408], [5.429, 9.509, 12.24], [0.062, 8.715, 8.883], [2.006, 9.527, 11.089], [2.529, 9.743, 5.693], [3.993, 5.173, 9.782], [0.84, 8.974, 7.496], [9.662, 7.353, 8.98], [9.82, 1.981, 8.025], [0.315, 0.647, 6.005], [1.035, 8.63, 10.169], [5.934, 2.507, 5.599], [5.158, 8.145, 8.363], [5.342, 0.66, 11.932], [8.326, 1.22, 10.25], [3.166, 1.253, 9.063], [6.536, 3.162, 9.661], [5.305, 6.587, 7.981], [10.239, 10.158, 13.251], [7.894, 6.068, 7.5], [5.596, 5.355, 12.503], [7.062, 10.428, 5.553], [0.438, 1.568, 10.354], [6.581, 5.103, 5.441], [7.075, 1.338, 7.751], [5.059, 8.904, 5.316], [7.426, 7.683, 5.48], [5.105, 8.28, 9.971], [3.057, 8.48, 11.729], [5.779, 0.73, 10.339], [7.523, 4.127, 10.543], [0.003, 4.905, 6.028], [1.467, 10.311, 6.778], [2.9, 5.617, 5.822], [6.392, 8.9, 7.621], [5.436, 4.038, 5.906], [4.567, 4.179, 12.015], [5.019, 6.884, 12.28], [6.762, 1.24, 12.566], [0.161, 3.307, 5.875], [8.515, 2.015, 5.702], [6.802, 5.322, 11.371], [1.2, 10.252, 12.336], [9.322, 0.956, 12.679], [3.176, 2.643, 9.982], [8.159, 1.65, 11.827], [6.086, 1.67, 9.032], [7.073, 1.446, 6.132], [10.377, 5.223, 7.627], [4.625, 1.343, 8.33], [3.629, 8.592, 5.986], [8.683, 4.93, 9.708], [6.535, 8.962, 5.982], [9.963, 1.967, 6.405], [4.356, 5.309, 8.246], [0.028, 0.271, 14.714], [9.2, 5.596, 5.307], [3.418, 4.086, 10.833], [2.855, 0.09, 10.192], [4.641, 8.263, 11.549], [9.627, 10.013, 9.066], [1.372, 5.433, 5.354], [4.016, 4.548, 5.235], [2.956, 5.472, 7.448], [5.168, 4.098, 7.522], [2.117, 0.875, 7.852], [2.027, 4.268, 11.557], [3.246, 7.139, 5.414], [9.157, 5.873, 8.48], [3.973, 1.27, 12.451], [4.531, 7.322, 23.765], [10.344, 1.326, 18.962], [1.033, 10.136, 23.72], [6.291, 9.996, 19.448], [4.5, 9.16, 20.075], [1.033, 3.516, 22.23], [4.533, 8.768, 22.243], [6.694, 3.61, 18.044], [6.285, 4.931, 21.748], [9.862, 5.165, 19.618], [5.061, 3.34, 16.199], [2.379, 9.184, 17.87], [4.532, 3.515, 22.232], [0.982, 2.477, 16.376], [8.457, 3.755, 15.122], [6.285, 10.181, 21.758], [1.032, 4.882, 23.705], [8.03, 10.135, 23.719], [8.035, 4.883, 23.705], [2.783, 4.93, 21.749], [8.011, 8.83, 20.115], [7.98, 6.197, 19.681], [2.814, 10.116, 19.511], [8.03, 2.078, 23.761], [4.98, 6.161, 19.143], [8.03, 7.322, 23.764], [8.584, 1.578, 16.632], [6.282, 6.178, 23.335], [8.073, 7.447, 18.141], [4.53, 2.076, 23.763], [1.033, 8.77, 22.245], [1.208, 2.724, 18.346], [6.768, 4.452, 15.841], [2.783, 2.401, 21.948], [9.783, 7.655, 21.953], [8.032, 8.769, 22.244], [9.781, 10.182, 21.763], [6.362, 4.932, 19.66], [6.282, 7.655, 21.952], [2.782, 10.182, 21.761], [9.782, 6.176, 23.335], [9.781, 0.934, 23.344], [2.782, 6.177, 23.335], [1.0, 9.224, 20.064], [8.426, 2.397, 18.398], [1.032, 2.078, 23.76], [9.596, 10.123, 19.639], [6.282, 0.93, 23.342], [2.908, 3.825, 17.952], [9.95, 2.282, 15.194], [2.251, 6.481, 17.602], [5.3, 0.866, 18.393], [1.034, 3.841, 20.079], [7.129, 6.19, 16.797], [9.635, 8.938, 18.009], [9.781, 2.403, 21.95], [4.536, 10.134, 23.717], [6.67, 8.891, 17.852], [4.533, 4.881, 23.705], [8.185, 3.688, 20.155], [9.847, 6.438, 17.913], [0.939, 6.507, 19.945], [0.934, 7.689, 18.33], [9.783, 4.93, 21.748], [6.28, 2.402, 21.949], [8.031, 3.517, 22.231], [2.783, 7.656, 21.953], [4.726, 3.599, 19.996], [4.628, 2.721, 18.1], [2.782, 0.932, 23.343], [7.877, 0.82, 19.531], [1.032, 7.322, 23.764], [8.28, 3.274, 11.715], [6.018, 5.178, 14.032], [9.869, 3.795, 18.109], [7.892, 8.598, 10.942], [10.084, 5.44, 12.733], [0.586, 2.947, 13.667], [2.773, 1.434, 18.755], [7.747, 9.804, 15.404], [2.922, 5.416, 19.472], [2.594, 4.605, 15.357], [2.68, 0.372, 15.616], [9.539, 8.77, 13.083], [4.536, 7.595, 16.836], [1.669, 2.125, 12.057]]}, "structure_after_r2SCAN": {"cell_angstrom": [10.5, 10.5, 29.0], "elements": "O Si Si O Si Si O O O O O O O O Si Si O Si O O Si O Si O O O O O O O O O Si Si Si Si O Si O O O O O O O O O Si Si Si O O Si O Si Si Si O O Si O Si O O O O O O O O Si O O O O Hf O Hf Hf O O Hf O O Hf O O O O O O O O O Hf O O O O Hf Hf O Hf Hf Hf O O Hf O Hf O O Hf Hf Hf O Hf O Hf Hf O Hf O O O O O O O O O O O O Hf O O Hf O O Hf Hf O O O O O Rb Rb O O Rb Y Rb Rb O Rb Y", "tags": "00111101010010011110101010000111100000111001111110000100010111100000100121211221211121122222111212121221122221222221121211111112212111122221121211111111111111", "positions_angstrom": [[3.792, 8.636, 7.622], [7.759, 6.128, 5.889], [9.826, 1.119, 9.41], [5.512, 9.449, 12.246], [0.098, 8.679, 8.888], [2.11, 9.411, 10.994], [2.529, 9.743, 5.693], [4.02, 5.169, 9.783], [0.84, 8.974, 7.496], [9.649, 7.355, 8.966], [9.82, 1.981, 8.025], [0.315, 0.647, 6.005], [1.173, 8.49, 10.068], [5.934, 2.507, 5.599], [5.158, 8.145, 8.363], [5.451, 0.594, 11.894], [8.415, 1.23, 10.251], [3.175, 1.236, 9.058], [6.557, 3.12, 9.67], [5.305, 6.587, 7.981], [10.35, 10.044, 13.128], [7.894, 6.068, 7.5], [5.738, 5.282, 12.486], [7.062, 10.428, 5.553], [0.565, 1.559, 10.271], [6.581, 5.103, 5.441], [7.075, 1.338, 7.751], [5.059, 8.904, 5.316], [7.426, 7.683, 5.48], [5.16, 8.237, 9.974], [3.15, 8.393, 11.703], [5.856, 0.643, 10.295], [7.586, 4.077, 10.522], [0.003, 4.905, 6.028], [1.467, 10.311, 6.778], [2.9, 5.617, 5.822], [6.392, 8.9, 7.621], [5.436, 4.038, 5.906], [4.65, 4.154, 12.0], [5.143, 6.832, 12.341], [6.865, 1.173, 12.526], [0.161, 3.307, 5.875], [8.515, 2.015, 5.702], [6.852, 5.305, 11.277], [1.273, 10.152, 12.165], [9.445, 0.877, 12.633], [3.244, 2.613, 9.989], [8.276, 1.621, 11.839], [6.094, 1.648, 9.03], [7.073, 1.446, 6.132], [10.377, 5.223, 7.627], [4.625, 1.343, 8.33], [3.629, 8.592, 5.986], [8.727, 4.866, 9.659], [6.535, 8.962, 5.982], [9.963, 1.967, 6.405], [4.356, 5.309, 8.246], [0.37, 0.079, 14.532], [9.2, 5.596, 5.307], [3.478, 4.074, 10.84], [2.947, 0.01, 10.13], [4.738, 8.186, 11.563], [9.704, 9.991, 9.126], [1.372, 5.433, 5.354], [4.016, 4.548, 5.235], [2.956, 5.472, 7.448], [5.168, 4.098, 7.522], [2.117, 0.875, 7.852], [2.094, 4.228, 11.557], [3.246, 7.139, 5.414], [9.157, 5.873, 8.48], [4.085, 1.2, 12.409], [5.403, 6.74, 23.306], [11.115, 0.771, 18.5], [1.905, 9.554, 23.261], [7.153, 9.403, 19.031], [5.376, 8.548, 19.626], [1.905, 2.934, 21.771], [5.405, 8.186, 21.784], [7.425, 3.102, 17.65], [7.157, 4.349, 21.289], [10.702, 4.597, 19.118], [5.813, 2.579, 15.805], [3.238, 8.627, 17.404], [5.404, 2.933, 21.773], [1.875, 1.853, 15.983], [8.95, 3.386, 14.791], [7.157, 9.599, 21.299], [1.904, 4.3, 23.246], [8.902, 9.553, 23.26], [8.907, 4.3, 23.246], [3.655, 4.348, 21.29], [8.89, 8.229, 19.627], [8.853, 5.649, 19.221], [3.703, 9.507, 19.068], [8.902, 1.496, 23.302], [5.761, 5.661, 18.758], [8.902, 6.74, 23.305], [9.073, 1.168, 16.317], [7.154, 5.596, 22.876], [8.944, 6.95, 17.704], [5.402, 1.494, 23.304], [1.905, 8.187, 21.786], [2.069, 2.109, 17.927], [7.325, 3.959, 15.59], [3.655, 1.819, 21.489], [10.655, 7.073, 21.494], [8.904, 8.187, 21.785], [10.653, 9.6, 21.304], [7.176, 4.466, 19.214], [7.154, 7.073, 21.493], [3.654, 9.6, 21.302], [10.654, 5.594, 22.876], [10.653, 0.352, 22.885], [3.654, 5.595, 22.876], [1.88, 8.64, 19.602], [9.194, 1.838, 18.126], [1.904, 1.496, 23.301], [10.476, 9.543, 19.198], [7.154, 0.348, 22.883], [3.737, 3.246, 17.551], [10.55, 2.025, 15.202], [3.096, 5.901, 17.126], [6.129, 0.253, 17.985], [1.83, 3.269, 19.599], [7.855, 5.646, 16.537], [10.543, 8.39, 17.556], [10.653, 1.821, 21.49], [5.408, 9.552, 23.258], [7.541, 8.384, 17.382], [5.405, 4.299, 23.246], [9.036, 3.17, 19.696], [10.69, 5.866, 17.413], [1.765, 5.929, 19.467], [1.792, 7.112, 17.86], [10.655, 4.348, 21.289], [7.152, 1.82, 21.49], [8.903, 2.935, 21.772], [3.655, 7.074, 21.494], [5.569, 3.065, 19.579], [5.415, 2.108, 17.739], [3.654, 0.35, 22.884], [8.723, 0.225, 19.197], [1.904, 6.74, 23.305], [8.33, 3.249, 11.718], [6.281, 4.983, 13.954], [10.666, 3.176, 17.53], [7.937, 8.51, 10.95], [10.247, 5.281, 13.078], [0.896, 2.825, 13.596], [3.619, 0.857, 18.401], [7.36, 10.117, 15.182], [3.75, 4.841, 19.046], [3.401, 3.99, 14.943], [3.048, -0.384, 15.063], [9.621, 8.682, 12.933], [5.376, 7.061, 16.372], [1.834, 2.007, 11.987]]}, "run_times": ["melt and quench of 2 cells with the learned potential PET-MAD, 64 runs (158 atoms): 3,027 to 5,849 s each on 4 vCPUs (AMD EPYC).", "r²SCAN relaxation, 123 runs (158 atoms): 144 to 1,060 s each on 16 vCPUs (AMD EPYC, Intel Xeon).", "HSE06 single point, 4 runs (158 atoms): 428 to 952 s each on 16 vCPUs (AMD EPYC, Intel Xeon)."]}